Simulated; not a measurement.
{"formula": "SrCa3Mn2O8", "space_group": "P4mm", "property": "dielectric response", "method": {"name": "r²SCAN+U (U = 1.7 eV on Mn) finite displacements for the vibrations and the Born charges, by forces and Berry phases, and HSE06 perturbation theory for the electronic permittivity, at 0 K, in its magnetic order and averaged over that order's domains", "program": "dft", "known_error": "In our tests of this method on magnetic insulators in which HSE06 gave a value, most of them with a U, the electronic permittivity was typically 5% from the measured one (12 crystals, whose mean errors reached 10%), and the static one typically 7% (15, many measured at room temperature, whose mean errors reached 21%)."}, "notes": ["Perturbation theory here doesn't take r²SCAN with spin, so the electronic permittivity is HSE06's, on the same structure.", "The indices and the reflectance, at normal incidence, hold well below the gap and above the vibrations, and the polarisability is by Clausius and Mossotti's relation. A single permittivity is a mean over directions, and the single index and the reflectance follow from the mean electronic permittivity. The principal indices are listed lowest first, and the birefringence is their spread.", "Tensors have x along a and y in the plane of a and b, and a Born tensor is that of the atom at its site's listed position, with a row for each direction of the field. An element's sites are numbered in the structure's order.", "The listed frequencies are harmonic, at Γ and transverse, with each degenerate set given once. Stability away from Γ wasn't calculated.", "The static permittivity is for a cell that keeps its shape, so it leaves out any part from a piezoelectric strain.", "The remaining notes are on the crystal's structure and ground state.", "In our tests on oxides, the gap in r²SCAN with a U missed measured ones by 0.5 eV on average, and was about as often too wide as too narrow.", "r²SCAN+U can choose the wrong magnetic order, or give one to a crystal that really has none."], "caution": "Some of these results are doubtful; see the notes after them.", "values": {"static_permittivity": 23.4, "electronic_permittivity": 4.95, "ionic_permittivity": 18.4, "refractive_index": 2.22, "principal_refractive_indices": [2.193, 2.239, 2.239], "birefringence": 0.046, "reflectance_below_the_gap": 0.144, "electronic_polarisability_Å3_per_formula_unit": 22.5, "static_permittivity_tensor": [[27.3, 0, 0], [0, 27.3, 0], [0, 0, 15.6]], "electronic_permittivity_tensor": [[5.01, 0, 0], [0, 5.01, 0], [0, 0, 4.81]], "born_charges_e": [{"site": "Sr", "mean": 2.5, "tensor": [[2.39, 0, 0], [0, 2.39, 0], [0, 0, 2.7]]}, {"site": "Ca1", "mean": 2.46, "tensor": [[2.33, 0, 0], [0, 2.33, 0], [0, 0, 2.71]]}, {"site": "Ca2", "mean": 2.49, "tensor": [[2.34, 0, 0], [0, 2.34, 0], [0, 0, 2.77]]}, {"site": "Ca3", "mean": 2.51, "tensor": [[2.38, 0, 0], [0, 2.38, 0], [0, 0, 2.77]]}, {"site": "Mn1", "mean": 5.62, "tensor": [[6.38, 0, 0], [0, 6.38, 0], [0, 0, 4.11]]}, {"site": "Mn2", "mean": 5.64, "tensor": [[6.5, 0, 0], [0, 6.5, 0], [0, 0, 3.91]]}, {"site": "O1", "mean": -2.41, "tensor": [[-1.79, 0, 0], [0, -1.79, 0], [0, 0, -3.65]]}, {"site": "O2", "mean": -2.39, "tensor": [[-1.8, 0, 0], [0, -1.8, 0], [0, 0, -3.57]]}, {"site": "O3", "mean": -2.37, "tensor": [[-1.77, 0, 0], [0, -1.77, 0], [0, 0, -3.56]]}, {"site": "O4", "mean": -2.42, "tensor": [[-1.89, 0, 0], [0, -1.89, 0], [0, 0, -3.48]]}, {"site": "O5", "mean": -2.92, "tensor": [[-1.67, 0, 0], [0, -5.91, 0], [0, 0, -1.17]]}, {"site": "O6", "mean": -2.89, "tensor": [[-5.82, 0, 0], [0, -1.68, 0], [0, 0, -1.18]]}], "infrared_active_frequencies_cm-1": [92, 127, 149, 157, 180, 181, 212, 242, 255, 267, 271, 294, 301, 315, 344, 354, 389, 446, 473, 577, 595, 608, 632, 662], "permittivity_that_each_adds": [0.07, 0.04, 0.97, 5.42, 0.01, 1.58, 0.05, 1.01, 0.0, 0.43, 0.04, 0.01, 0.02, 0.0, 3.16, 1.71, 1.54, 0.01, 0.27, 0.21, 0.97, 0.9, 0.03, 0.0], "other_optical_frequencies_cm-1": [292, 317], "highest_polar_longitudinal_frequency_cm-1": 836}, "structure": {"cell": {"a": 3.717, "c": 11.996}, "sites": [["Sr", "1a", 0, 0, 0], ["Ca", "1a", 0, 0, 0.2929], ["Ca", "1b", 0.5, 0.5, 0.4995], ["Ca", "1b", 0.5, 0.5, 0.786], ["Mn", "1a", 0, 0, 0.6413], ["Mn", "1b", 0.5, 0.5, 0.1516], ["O", "1a", 0, 0, 0.4817], ["O", "1a", 0, 0, 0.8003], ["O", "1b", 0.5, 0.5, 0.3108], ["O", "1b", 0.5, 0.5, 0.9857], ["O", "2c", 0.5, 0, 0.1535], ["O", "2c", 0.5, 0, 0.6422]], "relaxed_in": "r²SCAN+U (U = 1.7 eV on Mn)", "starting_structure": "a calculated one from the Materials Project"}, "ground_state": {"method": "r²SCAN+U", "program": "dft", "energy_above_hull_meV_per_atom": 14, "magnetic_order": "antiferromagnetic"}, "notes_on_the_results": {"notes": ["Of the 18.4 that the ions add to the mean permittivity, 5.42 comes from the vibration at 157 cm⁻¹ (kinetic energy 60% Ca and 30% O), 3.16 from that at 344 cm⁻¹ (53% Mn and 45% O) and 1.71 from that at 354 cm⁻¹ (55% O and 45% Mn). The lowest vibration that adds 0.1 or more is at 149 cm⁻¹ (74% Ca and 20% Sr), and adds 0.97. The polar vibrations' mean frequency, weighted by what each adds and taken over inverse squares, is 215 cm⁻¹.", "The lowest optical vibration's kinetic energy is 29% O, 28% Mn, 24% Sr and 19% Ca, and the highest one's 87% O.", "Where the gap without exact exchange is narrow or closed, as it is here, HSE06's electronic permittivity can be far off.", "For comparison, the crystal was relaxed again and calculated wholly in PBEsol, with a U of 3.9 eV on Mn. Its volume there is 1.1% smaller. Its gap on the k-mesh is then 1.00 eV. That gives a mean electronic permittivity of 6.09 and a static one of 26.0, with the lowest vibration at 89 cm⁻¹. That relaxation, and any run in PBEsol with phonons or Berry phases, count in this record's times, but not in its values."]}, "run_times": {"this_property": ["r²SCAN+U finite-difference Γ-point phonons with their ground state (28 atoms, 72 k-points, spin-polarised): 17 min on 16 vCPUs (AMD EPYC).", "r²SCAN+U single point with Berry-phase polarisation, 37 runs (28 atoms, 196 k-points, spin-polarised): 41 s to 1.9 min each on 16 vCPUs (AMD EPYC), summing to 41 min.", "HSE06 single point (28 atoms, 24 k-points, spin-polarised): 45 s on 16 vCPUs (AMD EPYC).", "HSE06 DFPT permittivity and Born charges with their ground state (28 atoms, 24 k-points, further k-points of its own for the field's response, spin-polarised): 11 min on 32 vCPUs (AMD EPYC).", "PBEsol+U single point (28 atoms, 36 k-points, spin-polarised): 38 s on 4 vCPUs (AMD EPYC).", "PBEsol+U single point, 2 runs (28 atoms, spin-polarised): 21 s (128 k-points) and 23 s (144 k-points) on 16 vCPUs (AMD EPYC).", "PBEsol+U relaxation (28 atoms, 60 k-points, spin-polarised, 5 steps): 20 s on 16 vCPUs (AMD EPYC).", "PBEsol+U single point with band energies, 2 runs (28 atoms, 144 k-points, spin-polarised): 26 s (bands at 10 k-points) and 64 s (bands at 99 k-points) on 16 vCPUs (AMD EPYC).", "PBEsol+U DFPT Γ-point phonons, permittivity and Born charges with their ground state (28 atoms, 72 k-points, further k-points of its own for the field's response, spin-polarised): 4.7 min on 16 vCPUs (AMD EPYC).", "Together these used 24 vCPU-hours."]}}